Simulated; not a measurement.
{"formula": "Cu2CdSiTe2S2", "space_group": "Fmm2", "property": "point defect", "of": {"defect": "Si vacancy"}, "method": {"name": "HSE06 supercell at one k-point, with the atoms held where r²SCAN left them after a search in PBEsol, and corrected for its size", "program": "VASP 6.6.1, with our DFT code for the band gap and the permittivities, and pydefect 0.10.1 for the correction"}, "notes": ["Charges from +2 to −4 were calculated, in a supercell of 48 atoms whose images lie 10.7 Å apart. There, at one mean-value k-point, away from Γ, VASP relaxed 32 defect structures with PBEsol, and then, with r²SCAN, the best at each charge that the defect held. A relaxation stops, often at its first step in the second functional, once it is predicted to gain under 4 meV more in the first or 8 meV in the second, and that gain is counted. One that runs out of steps may have up to 50 meV left. The size correction (after Kumagai and Oba) uses a static permittivity of 10.9 to 12.3 by axis.", "The remaining notes are on the crystal's structure and ground state.", "r²SCAN puts Cu's and Ag's filled d levels too high, so such a compound's gap is typically 0.6 to 1.1 eV too narrow, and can close."], "caution": "Some of these results are doubtful; see the notes after them.", "structure": {"cell": {"a": 8.194, "b": 8.265, "c": 11.006}, "sites": [["Cu", "8b", 0.25, 0.25, 0], ["Cd", "4a", 0, 0, 0.2079], ["Si", "4a", 0, 0, 0.7114], ["Te", "8c", 0, 0.231, 0.859], ["S", "8d", 0.2143, 0, 0.5947]], "relaxed_in": "r²SCAN", "starting_structure": "a calculated one from the Open Quantum Materials Database"}, "values": {"host_band_gap_eV": 1.17, "stable_charges": [2, 1, 0, -2], "transition_levels": [{"charges": "+2/+1", "above_valence_band_eV": 0.15, "below_conduction_band_eV": 1.02}, {"charges": "+1/0", "above_valence_band_eV": 0.29, "below_conduction_band_eV": 0.88}, {"charges": "0/-2", "above_valence_band_eV": 0.48, "below_conduction_band_eV": 0.69}]}, "ground_state": {"method": "r²SCAN", "program": "our DFT code", "energy_above_hull_meV_per_atom": 77, "magnetic_order": "none"}, "notes_on_the_results": {"notes": ["VASP then ran HSE06 on six of the defect's structures and on the perfect cell, with the atoms held. Those are the states that were stable in r²SCAN or might become so, and the hybrid hasn't tested any other charge. The valence-band top is the perfect cell's highest level, moved by r²SCAN's step from its k-point to the true top, and the gap of 1.2 eV is HSE06's by our DFT code. These values leave out spin–orbit coupling, which narrows the ground state's gap by 0.02 eV.", "As the Fermi level rises through the gap, the defect's charge goes from +2 to +1, then 0, then −2. (+2/+1) lies 0.15 eV above the valence-band top and 1.02 eV below the conduction-band bottom. (+1/0) lies 0.29 eV above the valence-band top and 0.88 eV below the conduction-band bottom. (0/−2) lies 0.48 eV above the valence-band top and 0.69 eV below the conduction-band bottom. It takes more than one electron at once (negative U), and there the charge −1 lies 0.44 eV higher.", "Counting from the valence-band top, the study from r²SCAN's energies, in the same gap, has (+2/+1) at 0.22 eV; (+1/−2) unsettled at 0.34 eV.", "At a charge of −2, its 2 nearest S (at first 2.18 Å away) move about 0.1 Å outwards, and its 2 nearest Te (at first 2.51 Å away) move about 0.2 Å inwards, and two Te have formed a bond of 3.03 Å. At a charge of 0, one Te atom nearby moves 2.6 Å, into the empty site, and then has 2 S at 2.60 to 2.63 Å, 1 Te at 2.91 Å and 1 Cd at 3.10 Å. At a charge of +1, with one unpaired electron and 70% of the atoms' spin on one S and one Te, one Te atom nearby moves 1.9 Å towards the site, and then has 1 S at 2.44 Å and 1 Te at 2.75 Å. At a charge of +2, one Te atom nearby moves 2.0 Å, into the empty site, and then has 2 S at 2.48 to 2.54 Å and 1 Te at 2.79 Å.", "At a charge of +2, HSE06 leaves a force of 0.8 eV/Å, net of any in the perfect cell, on an atom, so that state might gain up to some tenths of an eV by relaxing.", "At a charge of −2 or above, the vacancy's holes can bond the anions around it in many ways. So further starting structures brought those anions together, or moved one towards the empty site. The most promising new structures, if any, were also relaxed in r²SCAN, and count where it finds them clearly lower. A still lower one isn't ruled out. That near the valence-band top, and at so high a charge, (+2/+1) may not lie in the gap at all, given the error of the correction for the cell's size. Not every starting structure settled in the search for a distortion that traps a hole at a charge of −2, so a lower state at a charge of −1 may have been missed.", "At a charge of 0 and +2 it has in effect become Te on Si's site beside a vacancy of Te. No barrier to that change was calculated, so a plain vacancy may persist, with other levels. Only the nearest neighbours are listed, so longer bonds may be left out.", "The charge +1 is stable by only 0.07 eV, which is within this method's error, so it may not be stable at all."], "on_the_method": {"known_error": "This sort of defect wasn't checked systematically, but donors' levels deeper than 0.1 eV were 0.3 eV from measured ones on average, and anion vacancies' 0.5 eV."}}, "run_times": {"this_property": ["Our DFT code, r²SCAN single point (8 atoms, 4×4×4 k-mesh): 12 s on 4 vCPUs (AMD EPYC).", "Our DFT code, HSE06 single point with band energies (8 atoms, 75 k-points, bands at 1 k-point): 56 s on 16 vCPUs (AMD EPYC).", "Our DFT code, r²SCAN single point with band energies (8 atoms, 5×5×5 k-mesh, bands at 4 k-points): 17 s on 4 vCPUs (AMD EPYC).", "Our DFT code, r²SCAN DFPT Γ-point phonons, permittivity and Born charges with their ground state (8 atoms, 200 k-points, further k-points of its own for the field's response): 84 s on 16 vCPUs (AMD EPYC).", "pydefect, finite-size charge corrections, 34 runs: 2 to 3 s each on 4 vCPUs (AMD EPYC), summing to 69 s.", "Its runs, timed or not, include those on the perfect crystal, and the semilocal search for the defect's structures."]}}